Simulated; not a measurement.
{"formula": "Li2CrS3", "space_group": "C2/c", "property": "magnetic ground state among collinear orders", "method": {"name": "r²SCAN", "program": "dft", "known_error": "On metals of V to Ni other than oxides and halides in our tests, it told rightly whether a magnet has a net moment or is an antiferromagnet in 82 of 96, made strong magnets' net moments 14% too large on average, and gave moments to 13 of 22 that have no magnetic order. Its competing phases and elements may have used any of our builds. Put on one zero, their energies agreed within 0.13 meV per atom in nine of ten, but about one magnetic run in fifty ended in another state."}, "notes": ["The moments are spins alone, and a site's is that within a sphere whose radius is about 0.4 of its atom's shortest bond.", "A label such as Cr1 counts that element's sites, in the structure's order.", "The polarisation is averaged over about 0.1 eV.", "Moments that are too large can reverse the polarisation's sign, as they do in iron.", "In our tests r²SCAN made most magnetic metals' net moments too large, a few by over half. A weak moment can be several times too large, and even a large one may not be real.", "Without a U, r²SCAN can turn an insulating sulfide or selenide with moments into a metal, as r²SCAN did GaV₄S₈ in our tests, though most such metals had no gap in HSE06 either."], "caution": "Some of these results are doubtful; see the notes after them.", "values": {"magnetic_order": "ferromagnetic", "kind_of_order_is_decided_in_this_method": true, "net_moment_μB_per_formula_unit": 2.01, "magnetisation_T": 0.25, "site_moments_μB": {"Cr1": 2.5, "Cr2": 2.51, "S1": -0.21, "S2": -0.22, "S3": -0.17}, "spin_polarisation_at_fermi_level_percent": 80, "list_of_orders": [{"order": "parallel spins", "energy_meV_per_magnetic_atom": 0}, {"order": "spins opposed in none of the Cr1–Cr2 pairs at 3.52 Å and half of the Cr1–Cr1 pairs at 6.22 Å", "energy_meV_per_magnetic_atom": 23}, {"order": "spins opposed in none of the Cr1–Cr2 pairs at 3.52 Å and all of the Cr1–Cr1 pairs at 6.22 Å", "energy_meV_per_magnetic_atom": 37}, {"order": "spins opposed in all of the Cr1–Cr2 pairs at 3.52 Å and none of the Cr1–Cr1 pairs at 6.22 Å", "energy_meV_per_magnetic_atom": 130}]}, "structure": {"cell": {"a": 6.106, "b": 10.56, "c": 11.945, "beta": 100.03}, "sites": [["Li", "4c", 0.25, 0.25, 0], ["Li", "4e", 0, 0.5813, 0.25], ["Li", "8f", 0.2354, 0.4223, 0.4999], ["Cr", "4e", 0, 0.2498, 0.25], ["Cr", "4e", 0, 0.9169, 0.25], ["S", "8f", 0.102, 0.0841, 0.1354], ["S", "8f", 0.1414, 0.2361, 0.6359], ["S", "8f", 0.1397, 0.4053, 0.1347]], "relaxed_in": "r²SCAN", "starting_structure": "a calculated one from the Materials Project"}, "ground_state": {"method": "r²SCAN", "program": "dft", "energy_above_hull_meV_per_atom": 116}, "notes_on_the_results": {"notes": ["By their coarse meshes of k-points, the list's energies can be several meV off.", "This is the lowest state found from 21 collinear starts. The list's distances and energies, per Cr, are from rougher runs with fewer k-points, on the structure relaxed from parallel spins. With the two compared states relaxed and with the full k-points, the best other state lies 21 meV per Cr higher. The list leaves out further states, from +106 up.", "The minority spin has a gap of 2.21 eV, with the Fermi level within 0.05 eV of its lower edge."]}}